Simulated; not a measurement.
{"formula": "Sr3Ag4Sn4", "space_group": "Immm", "property": "Bader charges", "method": {"name": "r²SCAN, with Bader's analysis of the density", "program": "our DFT code", "known_error": "In our tests on over 100 crystals, our DFT code's and VASP's mean charges of an element differed by 0.01 e in the median, and by about 0.3 e at most, in perchlorates, where our DFT code's match a calculation with all the electrons."}, "notes": ["Sites are numbered by element in the order of the structure's list, and are given only where an element's atoms differ by 0.05 e or more.", "A Bader charge is not an oxidation state: in a salt it's usually smaller, and in an alloy it also counts how the atoms share the space.", "Our own script averages the atoms' charges, and gives any maximum of the density on a bond between two like atoms of a non-metal or metalloid to those atoms.", "Electrons between the atoms, as in an electride, count as an atom's unless the density has a maximum there.", "The values leave out spin–orbit coupling."], "values": {"mean_charges_e": {"Sr": 1.38, "Ag": -0.44, "Sn": -0.59}, "charges_of_unlike_sites_e": {"Sn1": -0.86, "Sn2": -0.32}, "mean_basin_volumes_Å3": {"Sr": 20.1, "Ag": 24.6, "Sn": 32.7}}, "structure": {"cell": {"a": 4.815, "b": 7.584, "c": 15.869}, "sites": [["Sr", "2a", 0, 0, 0], ["Sr", "4j", 0.5, 0, 0.3694], ["Ag", "8l", 0, 0.3108, 0.3308], ["Sn", "4h", 0, 0.1868, 0.5], ["Sn", "4i", 0, 0, 0.2187]], "relaxed_in": "r²SCAN", "starting_structure": "a calculated one from the Alexandria database"}, "ground_state": {"method": "r²SCAN", "program": "our DFT code", "energy_above_hull_meV_per_atom": 32, "magnetic_order": "none"}, "run_times": {"this_property": ["Our DFT code, r²SCAN single point with Bader charges (11 atoms, 320 k-points): 37 s on 4 vCPUs (AMD EPYC)."]}}